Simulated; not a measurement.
{"formula": "Mg8ZnN6", "space_group": "P6_3/mcm", "property": "shifts of the vibrations at Γ with pressure", "method": {"name": "harmonic modes at Γ, from force constants by perturbation theory in r²SCAN, in cells with 2% less and more volume, with the shape and atoms relaxed", "program": "The DFT code, with our own scripts for the modes and their slopes", "known_error": "In our tests on 14 insulators without moments, half of 62 measured slopes, all under 10 cm⁻¹ per GPa, were met within 0.4, and nine in ten within 1.1."}, "notes": ["A Grüneisen parameter is −d ln ν/d ln V, and a slope is that times the frequency over the bulk modulus, both at zero pressure and 0 K.", "A line whose frequency is imaginary or zero is given no shift.", "In our tests, two codes' Grüneisen parameters differed by up to 0.15 for lines above 170 cm⁻¹, and mostly by up to 0.4 for those from 90 to 150, and none under 90 was compared. For a line near 90 cm⁻¹ that pressure softens fast, they were −5.9 and −4.4.", "Polar modes are taken at their transverse frequencies.", "A negative frequency is an imaginary one.", "The remaining notes are on the crystal's structure and ground state.", "The gap in r²SCAN is typically 20 to 30% too narrow, by our tests."], "caution": "Some of these results are doubtful; see the notes after them.", "structure": {"cell": {"a": 5.941, "c": 12.168}, "sites": [["Mg", "4c", "1/3", "2/3", 0.25], ["Mg", "12k", 0.3288, 0, 0.0796], ["Zn", "2a", 0, 0, 0.25], ["N", "2b", 0, 0, 0], ["N", "4d", "1/3", "2/3", 0], ["N", "6g", 0.3304, 0, 0.25]], "relaxed_in": "r²SCAN", "starting_structure": "a calculated one from the Alexandria database"}, "values": {"highest_mode_slope_cm-1_per_GPa": 8.0, "highest_mode_gruneisen_parameter": 1.43, "least_gruneisen_parameter_of_modes_from_50_cm-1": -2.8, "modes": [{"frequency_cm-1": -8, "symmetry": "B1g", "allowed_in": "neither Raman nor infrared", "gruneisen_parameter": null, "slope_cm-1_per_GPa": null, "kinetic_energy_and_motion": "Mg 88%"}, {"frequency_cm-1": 96, "symmetry": "A2u", "allowed_in": "infrared", "gruneisen_parameter": -2.8, "slope_cm-1_per_GPa": -2.2, "kinetic_energy_and_motion": "Mg 53%, Zn 41%"}, {"frequency_cm-1": 122, "symmetry": "E2g", "allowed_in": "Raman", "gruneisen_parameter": 0.8, "slope_cm-1_per_GPa": 0.8, "kinetic_energy_and_motion": "Zn 57%, Mg 24%, N 19%"}, {"frequency_cm-1": 130, "symmetry": "B2g", "allowed_in": "neither Raman nor infrared", "gruneisen_parameter": 0.2, "slope_cm-1_per_GPa": 0.2, "kinetic_energy_and_motion": "Zn 94%"}, {"frequency_cm-1": 133, "symmetry": "E2u", "allowed_in": "neither Raman nor infrared", "gruneisen_parameter": 0.2, "slope_cm-1_per_GPa": 0.2, "kinetic_energy_and_motion": "Mg 77%, N 23%"}, {"frequency_cm-1": 171, "symmetry": "E1u", "allowed_in": "infrared", "gruneisen_parameter": 0.66, "slope_cm-1_per_GPa": 0.9, "kinetic_energy_and_motion": "Zn 57%, Mg 32%"}, {"frequency_cm-1": 175, "symmetry": "A2u", "allowed_in": "infrared", "gruneisen_parameter": 0.1, "slope_cm-1_per_GPa": 0.1, "kinetic_energy_and_motion": "Mg 35%, N 32%, Zn 32%"}, {"frequency_cm-1": 176, "symmetry": "A1u", "allowed_in": "neither Raman nor infrared", "gruneisen_parameter": -0.04, "slope_cm-1_per_GPa": -0.1, "kinetic_energy_and_motion": "Mg 100%"}, {"frequency_cm-1": 201, "symmetry": "B2g", "allowed_in": "neither Raman nor infrared", "gruneisen_parameter": 0.79, "slope_cm-1_per_GPa": 1.3, "kinetic_energy_and_motion": "Mg 92%"}, {"frequency_cm-1": 209, "symmetry": "E1u", "allowed_in": "infrared", "gruneisen_parameter": 0.97, "slope_cm-1_per_GPa": 1.7, "kinetic_energy_and_motion": "Mg 81%, N 19%"}, {"frequency_cm-1": 214, "symmetry": "E2g", "allowed_in": "Raman", "gruneisen_parameter": 0.82, "slope_cm-1_per_GPa": 1.5, "kinetic_energy_and_motion": "Mg 72%"}, {"frequency_cm-1": 234, "symmetry": "E2u", "allowed_in": "neither Raman nor infrared", "gruneisen_parameter": 1.23, "slope_cm-1_per_GPa": 2.4, "kinetic_energy_and_motion": "Mg 91%"}, {"frequency_cm-1": 238, "symmetry": "A2g", "allowed_in": "neither Raman nor infrared", "gruneisen_parameter": 1.19, "slope_cm-1_per_GPa": 2.4, "kinetic_energy_and_motion": "Mg 97%"}, {"frequency_cm-1": 239, "symmetry": "B1u", "allowed_in": "neither Raman nor infrared", "gruneisen_parameter": 1.32, "slope_cm-1_per_GPa": 2.6, "kinetic_energy_and_motion": "Mg 77%, N 23%"}, {"frequency_cm-1": 248, "symmetry": "B1u", "allowed_in": "neither Raman nor infrared", "gruneisen_parameter": 1.47, "slope_cm-1_per_GPa": 3.0, "kinetic_energy_and_motion": "Mg 79%, N 21%"}, {"frequency_cm-1": 252, "symmetry": "E1g", "allowed_in": "Raman", "gruneisen_parameter": 1.15, "slope_cm-1_per_GPa": 2.4, "kinetic_energy_and_motion": "Mg 90%"}, {"frequency_cm-1": 276, "symmetry": "E2g", "allowed_in": "Raman", "gruneisen_parameter": 1.64, "slope_cm-1_per_GPa": 3.8, "kinetic_energy_and_motion": "Mg 77%, Zn 19%"}, {"frequency_cm-1": 278, "symmetry": "B1g", "allowed_in": "neither Raman nor infrared", "gruneisen_parameter": 2.44, "slope_cm-1_per_GPa": 5.6, "kinetic_energy_and_motion": "Mg 72%, N 28%; stretches Mg–N"}, {"frequency_cm-1": 279, "symmetry": "A2u", "allowed_in": "infrared", "gruneisen_parameter": 1.53, "slope_cm-1_per_GPa": 3.5, "kinetic_energy_and_motion": "Mg 87%"}, {"frequency_cm-1": 289, "symmetry": "E1g", "allowed_in": "Raman", "gruneisen_parameter": 1.39, "slope_cm-1_per_GPa": 3.4, "kinetic_energy_and_motion": "Mg 100%"}, {"frequency_cm-1": 298, "symmetry": "E2g", "allowed_in": "Raman", "gruneisen_parameter": 1.22, "slope_cm-1_per_GPa": 3.0, "kinetic_energy_and_motion": "Mg 94%"}, {"frequency_cm-1": 312, "symmetry": "A2g", "allowed_in": "neither Raman nor infrared", "gruneisen_parameter": 1.66, "slope_cm-1_per_GPa": 4.3, "kinetic_energy_and_motion": "N 98%; stretches Mg–N"}, {"frequency_cm-1": 313, "symmetry": "E1u", "allowed_in": "infrared", "gruneisen_parameter": 1.0, "slope_cm-1_per_GPa": 2.6, "kinetic_energy_and_motion": "Mg 75%"}, {"frequency_cm-1": 348, "symmetry": "E1g", "allowed_in": "Raman", "gruneisen_parameter": 0.96, "slope_cm-1_per_GPa": 2.8, "kinetic_energy_and_motion": "Mg 84%, N 16%"}, {"frequency_cm-1": 348, "symmetry": "B1u", "allowed_in": "neither Raman nor infrared", "gruneisen_parameter": 1.57, "slope_cm-1_per_GPa": 4.5, "kinetic_energy_and_motion": "N 93%; stretches Mg–N"}, {"frequency_cm-1": 352, "symmetry": "E1u", "allowed_in": "infrared", "gruneisen_parameter": 1.45, "slope_cm-1_per_GPa": 4.2, "kinetic_energy_and_motion": "Mg 87%"}, {"frequency_cm-1": 363, "symmetry": "E2u", "allowed_in": "neither Raman nor infrared", "gruneisen_parameter": 0.87, "slope_cm-1_per_GPa": 2.6, "kinetic_energy_and_motion": "Mg 79%, N 21%"}, {"frequency_cm-1": 364, "symmetry": "B2u", "allowed_in": "neither Raman nor infrared", "gruneisen_parameter": 1.17, "slope_cm-1_per_GPa": 3.5, "kinetic_energy_and_motion": "Mg 97%"}, {"frequency_cm-1": 370, "symmetry": "B2g", "allowed_in": "neither Raman nor infrared", "gruneisen_parameter": 0.83, "slope_cm-1_per_GPa": 2.5, "kinetic_energy_and_motion": "Mg 81%"}, {"frequency_cm-1": 370, "symmetry": "A1g", "allowed_in": "Raman", "gruneisen_parameter": 1.15, "slope_cm-1_per_GPa": 3.5, "kinetic_energy_and_motion": "Mg 98%"}, {"frequency_cm-1": 370, "symmetry": "A2u", "allowed_in": "infrared", "gruneisen_parameter": 1.09, "slope_cm-1_per_GPa": 3.4, "kinetic_energy_and_motion": "N 91%"}, {"frequency_cm-1": 381, "symmetry": "B1g", "allowed_in": "neither Raman nor infrared", "gruneisen_parameter": 0.66, "slope_cm-1_per_GPa": 2.1, "kinetic_energy_and_motion": "N 60%, Mg 40%"}, {"frequency_cm-1": 384, "symmetry": "E2g", "allowed_in": "Raman", "gruneisen_parameter": 1.34, "slope_cm-1_per_GPa": 4.3, "kinetic_energy_and_motion": "Mg 91%"}, {"frequency_cm-1": 406, "symmetry": "E2u", "allowed_in": "neither Raman nor infrared", "gruneisen_parameter": 2.15, "slope_cm-1_per_GPa": 7.2, "kinetic_energy_and_motion": "N 77%, Mg 23%; stretches Mg–N"}, {"frequency_cm-1": 406, "symmetry": "E1u", "allowed_in": "infrared", "gruneisen_parameter": 2.16, "slope_cm-1_per_GPa": 7.3, "kinetic_energy_and_motion": "N 77%, Mg 23%; stretches Mg–N"}, {"frequency_cm-1": 428, "symmetry": "A1u", "allowed_in": "neither Raman nor infrared", "gruneisen_parameter": 0.87, "slope_cm-1_per_GPa": 3.1, "kinetic_energy_and_motion": "Mg 100%"}, {"frequency_cm-1": 434, "symmetry": "B2g", "allowed_in": "neither Raman nor infrared", "gruneisen_parameter": 0.74, "slope_cm-1_per_GPa": 2.7, "kinetic_energy_and_motion": "Mg 92%"}, {"frequency_cm-1": 439, "symmetry": "E2g", "allowed_in": "Raman", "gruneisen_parameter": 1.09, "slope_cm-1_per_GPa": 4.0, "kinetic_energy_and_motion": "Mg 81%"}, {"frequency_cm-1": 456, "symmetry": "A2u", "allowed_in": "infrared", "gruneisen_parameter": 1.34, "slope_cm-1_per_GPa": 5.1, "kinetic_energy_and_motion": "Mg 52%, N 48%; stretches Mg–N"}, {"frequency_cm-1": 464, "symmetry": "E1u", "allowed_in": "infrared", "gruneisen_parameter": 1.02, "slope_cm-1_per_GPa": 3.9, "kinetic_energy_and_motion": "Mg 89%"}, {"frequency_cm-1": 478, "symmetry": "E1g", "allowed_in": "Raman", "gruneisen_parameter": 1.7, "slope_cm-1_per_GPa": 6.8, "kinetic_energy_and_motion": "N 95%; stretches Mg–N"}, {"frequency_cm-1": 491, "symmetry": "A1g", "allowed_in": "Raman", "gruneisen_parameter": 1.18, "slope_cm-1_per_GPa": 4.8, "kinetic_energy_and_motion": "Mg 100%"}, {"frequency_cm-1": 494, "symmetry": "E2g", "allowed_in": "Raman", "gruneisen_parameter": 1.39, "slope_cm-1_per_GPa": 5.7, "kinetic_energy_and_motion": "N 91%; stretches Mg–N"}, {"frequency_cm-1": 498, "symmetry": "E2u", "allowed_in": "neither Raman nor infrared", "gruneisen_parameter": 1.71, "slope_cm-1_per_GPa": 7.1, "kinetic_energy_and_motion": "N 91%; stretches Mg–N"}, {"frequency_cm-1": 509, "symmetry": "E1u", "allowed_in": "infrared", "gruneisen_parameter": 1.44, "slope_cm-1_per_GPa": 6.1, "kinetic_energy_and_motion": "N 96%; stretches Mg–N"}, {"frequency_cm-1": 549, "symmetry": "B1u", "allowed_in": "neither Raman nor infrared", "gruneisen_parameter": 1.11, "slope_cm-1_per_GPa": 5.1, "kinetic_energy_and_motion": "N 63%, Mg 37%; stretches Mg–N"}, {"frequency_cm-1": 551, "symmetry": "E1g", "allowed_in": "Raman", "gruneisen_parameter": 1.76, "slope_cm-1_per_GPa": 8.1, "kinetic_energy_and_motion": "N 79%, Mg 21%; stretches Mg–N"}, {"frequency_cm-1": 553, "symmetry": "E2u", "allowed_in": "neither Raman nor infrared", "gruneisen_parameter": 1.71, "slope_cm-1_per_GPa": 7.8, "kinetic_energy_and_motion": "N 79%, Mg 21%; stretches Mg–N"}, {"frequency_cm-1": 564, "symmetry": "A2u", "allowed_in": "infrared", "gruneisen_parameter": 1.61, "slope_cm-1_per_GPa": 7.6, "kinetic_energy_and_motion": "N 92%; stretches Mg–N"}, {"frequency_cm-1": 589, "symmetry": "A2g", "allowed_in": "neither Raman nor infrared", "gruneisen_parameter": 1.12, "slope_cm-1_per_GPa": 5.5, "kinetic_energy_and_motion": "N 100%; stretches Mg–N"}, {"frequency_cm-1": 597, "symmetry": "B2u", "allowed_in": "neither Raman nor infrared", "gruneisen_parameter": 1.1, "slope_cm-1_per_GPa": 5.5, "kinetic_energy_and_motion": "N 97%; stretches Mg–N"}, {"frequency_cm-1": 605, "symmetry": "E1u", "allowed_in": "infrared", "gruneisen_parameter": 1.37, "slope_cm-1_per_GPa": 6.9, "kinetic_energy_and_motion": "N 70%, Mg 27%"}, {"frequency_cm-1": 605, "symmetry": "E2g", "allowed_in": "Raman", "gruneisen_parameter": 1.37, "slope_cm-1_per_GPa": 6.9, "kinetic_energy_and_motion": "N 70%, Mg 27%"}, {"frequency_cm-1": 608, "symmetry": "B1u", "allowed_in": "neither Raman nor infrared", "gruneisen_parameter": 1.12, "slope_cm-1_per_GPa": 5.7, "kinetic_energy_and_motion": "N 100%; stretches Zn–N"}, {"frequency_cm-1": 615, "symmetry": "A1g", "allowed_in": "Raman", "gruneisen_parameter": 1.11, "slope_cm-1_per_GPa": 5.7, "kinetic_energy_and_motion": "N 98%; stretches Zn–N"}, {"frequency_cm-1": 666, "symmetry": "E2g", "allowed_in": "Raman", "gruneisen_parameter": 1.39, "slope_cm-1_per_GPa": 7.7, "kinetic_energy_and_motion": "N 74%, Mg 25%; stretches Mg–N"}, {"frequency_cm-1": 666, "symmetry": "E1u", "allowed_in": "infrared", "gruneisen_parameter": 1.39, "slope_cm-1_per_GPa": 7.7, "kinetic_energy_and_motion": "N 74%, Mg 25%; stretches Mg–N"}, {"frequency_cm-1": 670, "symmetry": "B2g", "allowed_in": "neither Raman nor infrared", "gruneisen_parameter": 1.43, "slope_cm-1_per_GPa": 8.0, "kinetic_energy_and_motion": "N 69%, Mg 31%; stretches Mg–N"}], "bulk_modulus_GPa": 120, "percent_change_of_axes_for_1_percent_of_volume": {"a": 0.3, "c": 0.39}}, "ground_state": {"method": "r²SCAN", "program": "dft", "energy_above_hull_meV_per_atom": 51, "magnetic_order": "none"}, "notes_on_the_results": {"notes": ["The lowest frequency is too near zero to tell whether the crystal would distort, since for such a vibration a real one under 27 cm⁻¹ can't be told from an imaginary one.", "Its harmonic spectrum, by frozen waves, leaves it unsettled whether any mode is imaginary. The lowest came out at 8i cm⁻¹ at Γ."]}, "run_times": {"this_property": ["r²SCAN relaxation in a fixed cell, 5 runs (30 atoms, 147 k-points): from 9 s (1 step) to 13 s (3 steps) on 16 vCPUs (AMD EPYC), summing to 59 s.", "r²SCAN DFPT Γ-point phonons with their ground state, 3 runs (30 atoms, 75 k-points): 94 s to 2.0 min each on 16 vCPUs (Intel Xeon), summing to 5.4 min.", "Together these used 1.7 vCPU-hours."]}}